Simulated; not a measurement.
{"formula": "BaCrO4", "space_group": "Pnma", "property": "Bader charges", "method": {"name": "r²SCAN, with Bader's analysis of the density", "program": "our DFT code", "known_error": "In our tests on over 100 crystals, our DFT code's and VASP's mean charges of an element differed by 0.01 e in the median, and by about 0.3 e at most, in perchlorates, where our DFT code's match a calculation with all the electrons."}, "notes": ["A Bader charge is not an oxidation state: in a salt it's usually smaller, and in an alloy it also counts how the atoms share the space.", "Our own script averages the atoms' charges, and gives any maximum of the density on a bond between two like atoms of a non-metal or metalloid to those atoms.", "The remaining notes are on the crystal's structure and ground state.", "In a chromate or an alkali metal's vanadate, the gap in r²SCAN can be too wide, as four were by 15 to 23% in our tests."], "structure": {"cell": {"a": 9.103, "b": 5.534, "c": 7.336}, "sites": [["Ba", "4c", 0.1836, 0.25, 0.1557], ["Cr", "4c", 0.0579, 0.25, 0.6939], ["O", "4c", 0.1822, 0.25, 0.5333], ["O", "4c", 0.3907, 0.25, 0.8855], ["O", "8d", 0.0816, 0.0092, 0.8222]], "relaxed_in": "r²SCAN", "starting_structure": "a calculated one from the Materials Project"}, "values": {"mean_charges_e": {"Ba": 1.71, "Cr": 2.17, "O": -0.97}, "mean_basin_volumes_Å3": {"Ba": 23.5, "Cr": 7.0, "O": 15.5}}, "ground_state": {"method": "r²SCAN", "program": "our DFT code", "energy_above_hull_meV_per_atom": 0, "magnetic_order": "none"}, "notes_on_the_results": {"notes": ["The remaining notes are on the crystal's structure and ground state.", "The crystal's relaxation began in space group P2_12_12_1 with 24 atoms in the primitive cell, and ended within 0.03 Å of the higher symmetry of space group Pnma."]}, "run_times": {"this_property": ["Our DFT code, r²SCAN single point with Bader charges (24 atoms, 96 k-points): 1.8 min on 4 vCPUs (Intel Xeon)."]}}